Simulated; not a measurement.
{"material": "amorphous SiO₂/largely crystalline HfO₂ with an oxide layer of 75% Po and 25% Ta", "family": "dipole layers between amorphous silica and largely crystalline hafnia", "design": {"dopant": "Po", "codopant": "Ta", "share": 25}, "added_cations_1e14_per_cm2": {"Po": 5.44, "Ta": 1.81}, "method": "Learned potentials made this structure. NEP89 quenched the two films, and PET-MAD relaxed them, and then, with every mass set to 25 u, melted the middle of the stack at 5000 K, held it at 3200 K for 4.5 ps, cooled it to 1400 K in 9 ps and then to 100 K, and relaxed it. r²SCAN at 500 eV (PAW, Γ point, dipole correction) then relaxed it for up to 12 steps, towards 0.12 eV/Å. Atoms tagged 0 stayed where the potentials put them, and those tagged 2 moved as one body. The undoped stacks' and crystalline oxides' values were calculated beforehand in the DFT code, with the same PAW files. A threshold shift is the vacuum step of a blank, which is the same stack with a layer of HfO₂, less this stack's.", "check_against_measurements": "This method missed its check: for six elements, differences between mean shifts were 0.32 V off, where 0.25 was allowed and predicting no change gives 0.44. That supports a large change's direction, and not its size. The other quantities are unchecked. No measured shift was compared for Po.", "limits": "There is no silicon channel, gate metal or fixed charge, and the layer was put at the interface by hand. The potentials have no explicit long-range electrostatics. PET-MAD's energies favour large dipoles more than r²SCAN's do, so it probably exaggerates differences between layers. The slab's free faces can set its gap. The melt's height is fixed by an assumed volume for each oxide, which the added thickness mostly repeats.", "note": "This is one small glass. Its step scatters from glass to glass by 0.6 to 1.2 V, depending on the layer, so only the mean of many is a prediction. A state's shares are as the DFT code divides it among the atoms, and another division would give other shares.", "zero_of_the_shifts": "The blank only adds HfO₂ to HfO₂, which should shift nothing, yet its vacuum step lies 0.26 ± 0.05 V from that of the stack with no layer, for an unknown cause. So the zero of these shifts is unsure by about that much, and those from the blank were mostly more negative than the measured ones.", "threshold_shift_of_all_cells_V": {"mean": -0.857, "standard_error": 0.063, "cells": 126, "mean_from_the_stack_with_no_layer": -0.587}, "r2SCAN": {"vacuum_step_hafnia_less_silica_eV": -1.835, "slab_gap_eV": 3.531, "highest_filled_state_shares": {"O": 0.95, "Si": 0.04, "Hf": 0.0, "Ta": 0.0, "Po": 0.01}, "lowest_empty_state_shares": {"O": 0.47, "Si": 0.02, "Hf": 0.02, "Ta": 0.05, "Po": 0.44}, "threshold_shift_V": 0.453, "largest_force_left_eV_per_angstrom": 0.097, "dopants": {"Po": {"effective_coordination_number": 3.88, "oxygen_bond_angstrom": 2.109, "share_of_its_oxygens_on_Si": 0.53, "share_of_its_oxygens_on_Hf": 0.26}, "Ta": {"effective_coordination_number": 5.15, "oxygen_bond_angstrom": 1.943, "share_of_its_oxygens_on_Si": 0.09, "share_of_its_oxygens_on_Hf": 0.82}}, "Si_O_Si_bridges": 42, "oxygens_on_one_Si": 13, "O_O_bonds": 0}, "structure_from_the_learned_potentials": {"cell_angstrom": [10.5, 10.5, 30.0], "elements": "O O O O O O O O Si O Si O O O Si O Si O O Si O Si O O Si Si Si O O O Si O O O Si O Si O O O Si O O O O O O O O Si Si Si Si O Si O O O O Si O O Si O Si O Si O O O Si Si Hf O O Hf Hf O O O O Hf O O O O O Hf O Hf O O O O Hf O O Hf O Hf O Hf O O O O O O Hf O O O O Hf Hf Hf O Hf O O Hf O O O Hf O Hf O O O Hf Hf O O Hf O Hf O O O Hf O Hf O O O O O O O Ta O Po Po Po Po O O O Po O O O O Po O Ta O O", "tags": "0010101011011011001010000001111001010101011010001010001011110011101010112121222212122121111211212112121222112222121121221121221221221121111212111111111111111111111111111", "positions_angstrom": [[5.346, 7.885, 5.737], [6.791, 5.822, 6.138], [9.679, 10.148, 9.433], [0.037, 2.566, 6.953], [6.599, 8.893, 12.581], [3.437, 4.273, 8.372], [10.006, 5.438, 13.565], [1.665, 0.792, 5.985], [7.352, 8.901, 11.142], [8.944, 1.934, 10.291], [1.586, 2.216, 6.747], [7.307, 4.649, 10.218], [2.832, 10.071, 14.511], [2.336, 8.826, 7.483], [8.364, 0.624, 9.572], [1.643, 3.522, 9.982], [7.77, 0.373, 6.586], [4.191, 5.452, 6.113], [7.863, 2.764, 12.256], [1.474, 7.513, 7.96], [5.509, 3.615, 11.895], [8.383, 5.905, 6.407], [7.542, 0.557, 8.181], [5.347, 9.317, 7.933], [9.937, 8.491, 6.197], [5.214, 8.133, 9.048], [2.143, 9.734, 6.122], [1.351, 5.446, 11.709], [8.085, 4.414, 15.03], [3.898, 8.442, 10.036], [10.145, 9.659, 10.917], [5.153, 6.782, 8.133], [8.458, 3.424, 8.272], [3.195, 2.871, 12.804], [2.932, 2.97, 9.187], [4.938, 0.96, 12.344], [5.375, 6.476, 6.536], [8.173, 7.054, 14.524], [8.534, 5.994, 8.032], [7.324, 10.449, 10.64], [9.028, 3.075, 6.774], [8.764, 9.624, 15.082], [9.899, 4.91, 9.992], [8.937, 9.77, 6.286], [1.736, 7.164, 9.507], [9.098, 7.178, 5.66], [3.725, 9.862, 5.681], [1.899, 6.135, 7.18], [9.968, 0.395, 11.985], [8.52, 4.809, 9.142], [8.443, 5.542, 13.953], [2.922, 4.879, 6.941], [5.168, 9.394, 6.305], [10.449, 7.977, 7.651], [9.331, 8.06, 15.07], [0.84, 8.941, 5.418], [6.513, 8.04, 10.027], [0.029, 3.131, 11.939], [0.144, 8.102, 14.066], [3.098, 3.227, 14.39], [6.382, 10.398, 5.872], [2.355, 1.893, 8.133], [2.385, 8.103, 10.657], [3.951, 2.32, 10.254], [9.353, 2.018, 11.971], [8.192, 1.866, 6.078], [4.415, 2.417, 11.817], [2.261, 3.598, 6.149], [1.218, 9.254, 10.858], [8.988, 4.465, 5.922], [0.568, 4.257, 10.918], [7.062, 4.072, 11.73], [3.932, 2.375, 24.157], [9.718, 7.621, 16.57], [2.643, 4.128, 24.527], [0.195, 7.826, 18.262], [1.266, 4.127, 23.057], [0.144, 9.377, 22.76], [7.924, 5.87, 22.566], [7.918, 9.372, 22.566], [5.59, 10.076, 14.746], [3.928, 9.375, 24.158], [1.055, 5.89, 18.99], [5.397, 5.876, 22.759], [5.082, 7.625, 24.578], [6.659, 4.22, 20.873], [2.67, 9.375, 22.574], [5.415, 4.172, 18.989], [4.273, 9.068, 19.421], [8.544, 3.178, 16.471], [1.336, 0.052, 16.694], [7.888, 7.624, 24.518], [6.84, 0.479, 20.943], [3.814, 4.036, 20.246], [1.265, 7.628, 23.059], [9.76, 4.533, 17.274], [2.637, 0.625, 24.529], [2.57, 9.539, 20.476], [4.318, 5.123, 17.418], [3.934, 5.875, 24.155], [9.366, 9.496, 18.434], [6.517, 4.127, 23.052], [5.285, 7.618, 17.21], [10.329, 7.628, 24.582], [5.084, 4.126, 24.58], [2.64, 7.628, 24.53], [1.272, 9.515, 18.99], [1.483, 0.684, 21.021], [9.177, 9.375, 24.15], [2.674, 5.879, 22.574], [0.146, 2.377, 22.761], [5.393, 9.377, 22.762], [6.765, 7.6, 20.903], [9.179, 2.376, 24.15], [5.506, 0.394, 19.348], [10.456, 0.684, 18.315], [5.08, 0.626, 24.582], [2.608, 2.384, 20.415], [7.887, 0.628, 24.515], [10.327, 0.626, 24.579], [0.096, 4.037, 18.939], [9.274, 7.428, 19.962], [7.89, 4.128, 24.528], [4.266, 2.593, 18.098], [6.51, 0.627, 23.05], [7.921, 2.384, 22.567], [8.333, 9.338, 20.279], [0.149, 5.878, 22.766], [10.331, 4.125, 24.581], [9.311, 0.642, 20.339], [1.264, 0.627, 23.057], [9.178, 5.874, 24.153], [8.968, 8.532, 11.298], [1.386, 4.088, 20.926], [6.513, 7.627, 23.049], [3.892, 0.82, 20.417], [2.53, 5.804, 20.427], [4.295, 6.512, 19.824], [6.587, 3.544, 17.164], [2.672, 2.373, 22.575], [7.972, 5.89, 20.477], [5.394, 2.377, 22.761], [8.076, 2.297, 20.392], [9.174, 4.219, 20.336], [6.732, 5.934, 18.862], [7.165, 1.603, 15.705], [2.651, 7.623, 12.184], [6.415, 2.255, 19.28], [6.782, 9.259, 18.99], [9.962, 1.58, 16.415], [5.371, 2.086, 16.657], [1.799, 7.661, 20.94], [7.465, 0.371, 14.064], [4.861, 6.022, 15.735], [3.073, 9.2, 16.453], [1.344, 6.414, 13.522], [1.263, 2.338, 18.876], [5.302, 0.347, 17.33], [4.324, 2.442, 15.149], [0.604, 0.92, 14.807], [7.424, 5.331, 12.697], [3.712, 7.617, 15.026], [9.362, 1.821, 13.835], [1.668, 2.698, 14.967], [4.442, 9.552, 13.167], [3.29, 4.821, 14.677], [5.608, 7.624, 19.04], [1.857, 7.73, 17.047], [9.083, 2.37, 18.546]]}, "structure_after_r2SCAN": {"cell_angstrom": [10.5, 10.5, 30.0], "elements": "O O O O O O O O Si O Si O O O Si O Si O O Si O Si O O Si Si Si O O O Si O O O Si O Si O O O Si O O O O O O O O Si Si Si Si O Si O O O O Si O O Si O Si O Si O O O Si Si Hf O O Hf Hf O O O O Hf O O O O O Hf O Hf O O O O Hf O O Hf O Hf O Hf O O O O O O Hf O O O O Hf Hf Hf O Hf O O Hf O O O Hf O Hf O O O Hf Hf O O Hf O Hf O O O Hf O Hf O O O O O O O Ta O Po Po Po Po O O O Po O O O O Po O Ta O O", "tags": "0010101011011011001010000001111001010101011010001010001011110011101010112121222212122121111211212112121222112222121121221121221221221121111212111111111111111111111111111", "positions_angstrom": [[5.346, 7.885, 5.737], [6.791, 5.822, 6.138], [9.731, 10.256, 9.398], [0.037, 2.566, 6.953], [6.735, 8.888, 12.533], [3.437, 4.273, 8.372], [9.942, 5.519, 13.38], [1.665, 0.792, 5.985], [7.434, 8.895, 11.073], [8.907, 1.989, 10.299], [1.586, 2.216, 6.747], [7.258, 4.678, 10.15], [2.933, 10.066, 14.212], [2.336, 8.826, 7.483], [8.38, 0.674, 9.55], [1.64, 3.503, 9.974], [7.77, 0.373, 6.586], [4.191, 5.452, 6.113], [7.874, 2.894, 12.237], [1.474, 7.513, 7.96], [5.487, 3.601, 11.836], [8.383, 5.905, 6.407], [7.542, 0.557, 8.181], [5.347, 9.317, 7.933], [9.937, 8.491, 6.197], [5.214, 8.133, 9.048], [2.143, 9.734, 6.122], [1.421, 5.405, 11.702], [8.009, 4.497, 14.846], [3.913, 8.436, 10.051], [10.19, 9.725, 10.866], [5.153, 6.782, 8.133], [8.458, 3.424, 8.272], [3.209, 2.768, 12.689], [2.932, 2.97, 9.187], [5.017, 0.911, 12.25], [5.375, 6.476, 6.536], [8.126, 7.13, 14.379], [8.534, 5.994, 8.032], [7.378, 10.455, 10.623], [9.028, 3.075, 6.774], [8.752, 9.651, 14.98], [9.877, 4.905, 10.036], [8.937, 9.77, 6.286], [1.714, 7.179, 9.514], [9.098, 7.178, 5.66], [3.725, 9.862, 5.681], [1.899, 6.135, 7.18], [9.96, 0.434, 11.968], [8.52, 4.809, 9.142], [8.39, 5.631, 13.786], [2.922, 4.879, 6.941], [5.168, 9.394, 6.305], [10.449, 7.977, 7.651], [9.326, 8.103, 14.9], [0.84, 8.941, 5.418], [6.534, 8.049, 10.003], [0.074, 3.121, 11.938], [0.108, 8.173, 13.87], [3.173, 3.317, 14.215], [6.382, 10.398, 5.872], [2.355, 1.893, 8.133], [2.377, 8.134, 10.63], [3.984, 2.27, 10.18], [9.329, 2.085, 11.959], [8.192, 1.866, 6.078], [4.459, 2.35, 11.73], [2.261, 3.598, 6.149], [1.269, 9.346, 10.802], [8.988, 4.465, 5.922], [0.59, 4.258, 10.913], [7.008, 4.131, 11.662], [4.239, 2.398, 23.73], [9.767, 7.559, 16.353], [2.95, 4.151, 24.1], [0.465, 7.827, 17.887], [1.574, 4.15, 22.63], [0.451, 9.4, 22.333], [8.231, 5.893, 22.139], [8.226, 9.395, 22.139], [5.642, 10.021, 14.61], [4.236, 9.398, 23.73], [1.324, 5.914, 18.563], [5.704, 5.899, 22.332], [5.39, 7.648, 24.151], [6.964, 4.226, 20.438], [2.978, 9.398, 22.147], [5.6, 4.365, 18.728], [4.592, 8.983, 19.129], [8.662, 3.167, 16.136], [1.515, 0.133, 16.309], [8.196, 7.647, 24.091], [7.156, 0.489, 20.539], [4.126, 4.096, 20.096], [1.573, 7.651, 22.632], [10.03, 4.466, 16.787], [2.945, 0.648, 24.102], [2.851, 9.57, 20.072], [4.478, 5.126, 16.982], [4.241, 5.898, 23.728], [9.701, 9.507, 18.112], [6.825, 4.15, 22.625], [5.608, 7.6, 16.804], [10.636, 7.651, 24.155], [5.392, 4.149, 24.152], [2.948, 7.651, 24.103], [1.66, 9.495, 18.498], [1.763, 0.72, 20.554], [9.484, 9.398, 23.723], [2.981, 5.902, 22.146], [0.454, 2.4, 22.334], [5.7, 9.4, 22.335], [7.054, 7.634, 20.483], [9.486, 2.399, 23.723], [5.776, 0.314, 19.028], [10.707, 0.742, 17.993], [5.387, 0.649, 24.154], [2.954, 2.424, 19.915], [8.194, 0.651, 24.088], [10.634, 0.649, 24.152], [0.36, 4.073, 18.488], [9.59, 7.467, 19.64], [8.197, 4.152, 24.1], [4.267, 2.762, 17.982], [6.817, 0.65, 22.622], [8.228, 2.407, 22.14], [8.634, 9.385, 19.903], [0.457, 5.901, 22.339], [10.639, 4.148, 24.154], [9.572, 0.709, 19.932], [1.571, 0.65, 22.63], [9.486, 5.897, 23.726], [9.051, 8.546, 11.191], [1.676, 4.107, 20.459], [6.82, 7.65, 22.622], [4.171, 0.789, 20.059], [2.812, 5.815, 20.026], [4.643, 6.371, 19.314], [6.713, 3.662, 16.936], [2.979, 2.396, 22.148], [8.314, 5.937, 20.078], [5.702, 2.4, 22.334], [8.259, 2.356, 19.954], [9.46, 4.278, 19.903], [7.072, 5.97, 18.465], [7.183, 1.599, 15.585], [2.583, 7.652, 12.16], [6.558, 2.209, 18.865], [7.102, 9.27, 18.549], [10.093, 1.558, 16.144], [5.432, 2.249, 16.556], [2.103, 7.673, 20.51], [7.459, 0.342, 13.966], [5.06, 6.049, 15.344], [3.183, 9.267, 16.127], [1.309, 6.451, 13.454], [1.497, 2.374, 18.445], [5.222, 0.466, 17.102], [4.398, 2.576, 15.03], [0.724, 1.064, 14.513], [7.303, 5.448, 12.579], [3.973, 7.691, 14.669], [9.351, 1.896, 13.782], [1.731, 2.84, 14.818], [4.556, 9.448, 13.003], [3.41, 4.921, 14.336], [5.952, 7.63, 18.616], [1.931, 7.75, 16.449], [9.256, 2.431, 18.174]]}, "run_times": ["melt and quench of 2 cells with the learned potential PET-MAD, 64 runs (169 atoms): 2,143 to 4,948 s each on 4 vCPUs (AMD EPYC, Intel Xeon).", "r²SCAN relaxation, 128 runs (169 atoms): 543 to 2,041 s each on 16 vCPUs (AMD EPYC, Intel Xeon).", "HSE06 single point, 4 runs (169 atoms): 779 to 1,603 s each on 16 vCPUs (AMD EPYC)."]}